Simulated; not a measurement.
{"formula": "LiNiPO4", "space_group": "Pnma", "property": "relaxed structure and ground state", "method": {"name": "RPBE", "program": "dft", "in_general": "The crystal is relaxed with density functional theory in a plane-wave PAW code, using RPBE, a GGA functional, with spin. DFT starts from a learned potential's guess (PET-MAD or PET-OMat) where that lies near the starting structure, and from the starting structure too where the guess goes far. A few collinear magnetic orders are tried wherever a moment survives, and the relaxation keeps the starting symmetry unless such an order lowers it. All this is at 0 K, for perfectly ordered crystals, without zero-point energy, spin–orbit coupling, a Hubbard U or long-range dispersion forces."}, "structure": {"cell": {"a": 10.255, "b": 6.02, "c": 4.78}, "sites": [["Li", "4a", 0, 0, 0], ["Ni", "4c", 0.2245, 0.25, 0.4876], ["P", "4c", 0.4048, 0.25, 0.9192], ["O", "4c", 0.0469, 0.25, 0.7002], ["O", "4c", 0.4004, 0.25, 0.242], ["O", "8d", 0.1665, 0.5442, 0.2785]], "relaxed_in": "RPBE", "starting_structure": "a measured one from the Crystallography Open Database", "before_relaxation": {"space_group": "Pnma", "cell": {"a": 10.032, "b": 5.854, "c": 4.677}, "sites": [["Li", "4a", 0, 0, 0], ["Ni", "4c", 0.2244, 0.25, 0.4825], ["P", "4c", 0.4057, 0.25, 0.9167], ["O", "4c", 0.0508, 0.25, 0.6978], ["O", "4c", 0.3992, 0.25, 0.2427], ["O", "8d", 0.1668, 0.5439, 0.2783]]}}, "values": {"volume_Å3_per_atom": 10.54, "density_g_per_cm3": 3.61, "formation_energy_eV_per_atom": -1.716, "band_gap_eV": 1.51, "least_direct_gap_eV": 1.55, "magnetic_order": "antiferromagnetic", "net_spin_moment_μB_per_formula_unit": 0.0, "largest_atomic_spin_moment_μB": 1.59}, "measured": ["Measured at an unlisted temperature: a = 10.032 Å, b = 5.854 Å and c = 4.677 Å (Abrahams and Easson, Acta Crystallographica C, 1993; COD 2001689). The relaxed volume is 7.4% larger. In the measured cell, the relaxed fractional coordinates put every atom within 0.05 Å of its measured place."], "notes_on_the_results": {"notes": ["Relaxed LiNiPO₄: space group Pnma, 28 atoms in the primitive cell, 10.54 Å³ per atom, 3.61 g/cm³", "Neighbours: Li has 6 O (2 at 2.13, 2 at 2.18 and 2 at 2.20 Å) [LiO₆ octahedron, angles 71 to 109°]. Ni has 6 O at 2.09 to 2.17 Å [NiO₆ octahedron, angles 70 to 113°]. P has 4 O (1 at 1.54, 1 at 1.57 and 2 at 1.59 Å). O1 has 1 P at 1.57 Å, 1 Ni at 2.09 Å and 2 Li at 2.13 Å. O2 has 1 P at 1.54 Å, 1 Ni at 2.15 Å and 2 Li at 2.20 Å. O3 has 1 P at 1.59 Å, 2 Ni at 2.12 and 2.17 Å and 1 Li at 2.18 Å. The shortest Li–Li distance is 3.01 Å, Li–Ni 3.20 Å and Ni–Ni 3.88 Å.", "Formation energy: −1.716 eV per atom, from bcc Li (space group Im-3m), ferromagnetic fcc Ni (space group Fm-3m), black P (space group Cmce; measured enthalpies usually start from red P or else from white P, which lies higher) and O₂ molecules.", "Magnetism: antiferromagnetic, with no net moment. Spins are opposed in all of the Ni–Ni pairs at 3.88 Å and in none at 4.78 Å. The spins form alternating (010) layers, 3.0 Å apart. The moments within atomic spheres, whose radii are about 0.4 of each atom's shortest bond and so grow with it, are Ni ±1.59, O1 ±0.04, O2 ±0.04 μB.", "This is the lowest state found from 14 collinear starts. On the structure relaxed from parallel spins, rougher runs with fewer k-points give the states these energies in meV per Ni, by the share of Ni–Ni pairs that are opposed: this order (all at 3.88 Å, none at 4.78 Å and all at 5.51 Å), −26; half at 3.88 Å, none at 4.78 Å and half at 5.51 Å, −18.6; half at 3.88 Å, all at 4.78 Å and half at 5.51 Å, −18.3; all at 3.88 Å, none at 4.78 Å and none at 5.51 Å, −18.1; parallel, 0. With each relaxed and with the full k-points, this state lies 27 meV per Ni below parallel spins. The list leaves out further states, from −15.6 up.", "Band gap (RPBE): 1.51 eV, indirect, from Γ to the zone-boundary point k = (0, 0.5, 0.5). The least direct gap is 1.55 eV, at the zone-boundary point k = (0, 0.5, 0.5). Here k is in the reciprocal axes of the conventional cell."]}, "run_times": {"this_calculation": ["The learned potential PET-OMat, first guess at the structure, which DFT may not use (28 atoms): 10 s on 4 vCPUs (AMD EPYC).", "RPBE single point, 11 runs (28 atoms): from 6 s (24 k-points, light settings) to 16 s (36 k-points, spin-polarised) on 4 vCPUs, summing to 2.0 min.", "RPBE single point, 10 runs (spin-polarised): from 6 s (56 atoms, 12 k-points, light settings) to 33 s (28 atoms, 120 k-points) on 16 vCPUs, summing to 2.8 min.", "RPBE relaxation, 2 runs (28 atoms, 36 k-points, spin-polarised): 10 s (8 steps) and 21 s (6 steps) on 16 vCPUs.", "RPBE single point with band energies, 3 runs (28 atoms, 120 k-points, spin-polarised): from 20 s (bands at 19 k-points) to 47 s (bands at 72 k-points) on 16 vCPUs, summing to 99 s.", "Together these used 87 vCPU-minutes."]}}